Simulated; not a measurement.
{"formula": "Zr2Pt2InBi", "space_group": "I-42d", "property": "band gap", "method": {"name": "HSE06, without phonons or spin–orbit coupling, but for the values that name the coupling", "program": "dft", "known_error": "In our tests on nine compounds of Pd, Pt or Ir without moments, none an oxide, fluoride or chloride, HSE06 missed the measured gap by 0.3 eV on average, either way."}, "notes": ["The change that spin–orbit coupling makes to the gap is from HSE06 made self-consistent with it."], "values": {"band_gap_eV": 1.17, "gap_type": "direct", "valence_top_at": "Γ", "conduction_bottom_at": "Γ", "least_direct_gap_eV": 1.17, "band_gap_with_spin_orbit_eV": 1.04, "least_direct_gap_with_spin_orbit_eV": 1.04}, "structure": {"cell": {"a": 6.439, "c": 12.91}, "sites": [["Zr", "8c", 0, 0, 0.2448], ["Pt", "8d", 0.2449, 0.25, 0.125], ["In", "4a", 0, 0, 0], ["Bi", "4b", 0, 0, 0.5]], "relaxed_in": "r²SCAN", "starting_structure": "a calculated one from the Open Quantum Materials Database"}, "ground_state": {"method": "r²SCAN", "program": "dft", "energy_above_hull_meV_per_atom": 0, "band_gap_eV": 1.01, "band_gap_with_spin_orbit_eV": 0.88, "magnetic_order": "none"}, "notes_on_the_results": {"notes": ["The coupling changes the ground state's gap, and its direct gaps on average, by so little that the bands are taken not to be inverted by it."]}, "run_times": {"this_property": ["HSE06 single point with band energies, 2 runs (12 atoms): 36 s (32 k-points, bands at 2 k-points) and 67 s (75 k-points, bands at 4 k-points) on 16 vCPUs (AMD EPYC).", "HSE06+SOC single point with band energies (12 atoms, 75 k-points, bands at 1 k-point): 6.7 min on 32 vCPUs (AMD EPYC).", "Together these used 4.0 vCPU-hours."]}}